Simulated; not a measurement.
{"formula": "Mg4RuIrSn2", "space_group": "P-6m2", "property": "optical response and colour of a metal", "method": {"name": "r²SCAN", "program": "dft", "known_error": "In our tests on 21 metals, its reflectance near 633 nm missed the measured one by 4 percentage points in the median, but by 19 to 28 in copper, TiN and AuAl₂, and in an earlier test by 38 in VN."}, "notes": ["The spectrum is that of independent particles, without local fields or spin–orbit coupling. The free electrons' damping isn't calculated, but taken as 0.1 eV. The transitions between bands are smeared by 0.1 eV, and their lifetimes, which would smooth peaks and dips, are left out.", "A reflectance is a flat surface's at normal incidence, and the colour is that of its mirror reflection in daylight. They and ε are means over polarisations. The film is free-standing and has that mean ε, and the sunlight is AM1.5G. The sphere is far smaller than the wavelength, and a value for a range is a mean over photon energy. The dip is the lowest clear local minimum from 390 to 750 nm, and its place is only rough.", "The lowest plasmon is taken as the first energy at which ε₁ rises through zero with an ε₂ under 2, or under 5 if that zero is sharp. The strongest peak of energy loss can lie far higher. Over 8 eV ε₁ often grazes zero, so the plasmon can be many eV wide, and another zero could have counted. Its energy hasn't been tested against measurement."], "values": {"unscreened_plasma_energy_of_free_electrons_eV": 4.6, "least_unscreened_plasma_energy_over_polarisations_eV": 2.97, "polarisation_of_plasmon_and_onset": "across c", "lowest_plasmon_eV": 14.19, "interband_onset_eV": null, "reflectance_percent": {"450 nm": 36, "550 nm": 46, "633 nm": 50, "650 nm": 51}, "permittivity_at_633_nm": {"ε1": -1.7, "ε2": 13}, "dip_in_reflectance": {"wavelength_nm": 430, "reflectance_percent": 33}, "interband_ε2": {"0.5 eV": 28, "0.75 eV": 27, "1 eV": 19, "1.25 eV": 17, "1.5 eV": 12, "2 eV": 12, "3 eV": 7.8, "5 eV": 8.7}, "plasmonic_quality_−ε1/ε2_at_633_nm": 0.13, "colour_CIELAB": {"L*": 74, "a*": -1, "b*": 11, "C*": 11}, "sunlight_absorbed_by_an_opaque_piece_percent": 47, "daylight_through_a_10_nm_film_percent": 39, "width_of_hyperbolic_range_eV": 0.0, "absorption_of_a_small_sphere_in_water_um2_per_um3": {"400 to 700 nm": 21, "700 to 1350 nm": 7.3}, "mean_interband_ε2_from_800_to_2500_nm": 21}, "structure": {"cell": {"a": 4.543, "c": 8.613}, "sites": [["Mg", "2g", 0, 0, 0.3261], ["Mg", "2h", "1/3", "2/3", 0.1735], ["Ru", "1a", 0, 0, 0], ["Ir", "1d", "1/3", "2/3", 0.5], ["Sn", "1e", "2/3", "1/3", 0], ["Sn", "1f", "2/3", "1/3", 0.5]], "relaxed_in": "r²SCAN", "starting_structure": "a calculated one from the Open Quantum Materials Database"}, "ground_state": {"method": "r²SCAN", "program": "dft", "energy_above_hull_meV_per_atom": 21, "magnetic_order": "none"}, "notes_on_the_results": {"notes": ["The free electrons' plasma energy is 4.60 eV (5.2 across c and 3.0 along c). The plasmon is given for light polarised across c, where the crystal conducts best. That polarisation's ε₁ first rises through zero at 2.77 eV, but with an ε₂ of 7.5 that is too damped to count as a plasmon. The lowest zero that is sharp, or has little loss, is the plasmon at 14.19 eV.", "Up to 8 eV, the mean ε₂ of the transitions between bands has a local peak of 13 at 3.8 eV. For light polarised across c, the ε₂ of the transitions between bands is already over 1 at 0.3 eV, the lowest energy that is looked at, so no onset is given. A clear window, in which it stays under 1 just above the plasmon, is looked for only where the plasmon lies under 5 eV.", "At 633 nm, by axis, ε is −5.2 + 13i across c and 5.3 + 11i along c. Depending on the polarisation, it reflects 56% across c and 39% along c, a contrast of 18 points by the unrounded values.", "Between 0.5 and 5 eV, a small sphere of it in water absorbs with its most prominent peak at 3.28 eV, where its cross-section for each volume is 29 μm² per μm³ and ε is 0.05 + 8.0i for the polarisation that absorbs most. By 5 eV that cross-section has risen further, to 53. The sphere's plasmon needs ε₁ near −3.5 and a small ε₂.", "From 1.07 eV to 2.76 eV, ε₁ is negative for one polarisation and positive for another, and that is the widest of several such stretches. But to count as hyperbolic it has to be larger in size than ε₂ in both, and no such range is 0.05 eV wide. Within that stretch it comes nearest at 1.44 eV, where ε is −14 + 16i across c and 7.1 + 7.8i along c."]}, "run_times": {"this_property": ["r²SCAN single point with independent-particle optics (8 atoms, 500 k-points, 107 bands, k·p interpolation between the k-points): 74 s on 4 vCPUs (AMD EPYC)."]}}